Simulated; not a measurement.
{"formula": "BaAg2MgV2O8", "space_group": "P-3", "property": "electric field gradients and quadrupole couplings", "method": {"name": "r²SCAN", "program": "dft", "known_error": "In our tests on 74 crystals, 83 quadrupole couplings of various elements lay typically 10% from the measured ones, and within 25% four times in five, though small ones can be far off."}, "notes": ["The gradients are for atoms at rest. Vzz is the tensor's principal value of largest size. A coupling is the size of eQVzz/h, for the isotope's tabulated quadrupole moment Q (Stone, IAEA, INDC(NDS)-0833, 2021). A site's number counts its element's sites in the structure's order.", "The remaining notes are on the crystal's structure and ground state.", "r²SCAN puts Cu's and Ag's filled d levels too high, so such a compound's gap is typically 0.8 to 1.5 eV too narrow, and can close."], "values": {"sites": {"Ag": {"Vzz_1e21_V_per_m2": 5.84, "asymmetry": 0.0}, "Ba": {"Vzz_1e21_V_per_m2": -13.2, "asymmetry": 0.0, "isotope": "137Ba", "quadrupole_coupling_size_MHz": 75.1, "highest_NQR_line_MHz": 37.5}, "Mg": {"Vzz_1e21_V_per_m2": -0.38, "asymmetry": 0.0, "isotope": "25Mg", "quadrupole_coupling_size_MHz": 1.83, "highest_NQR_line_MHz": 0.549}, "V": {"Vzz_1e21_V_per_m2": 0.181, "asymmetry": 0.0, "Vzz_axis": "along c (towards a neighbouring O)", "isotope": "51V", "quadrupole_coupling_size_MHz": 0.228, "highest_NQR_line_MHz": 0.049}, "O1": {"Vzz_1e21_V_per_m2": 2.12, "asymmetry": 0.0, "isotope": "17O", "quadrupole_coupling_size_MHz": 1.32, "highest_NQR_line_MHz": 0.395}, "O2": {"Vzz_1e21_V_per_m2": -2.16, "asymmetry": 0.75, "isotope": "17O", "quadrupole_coupling_size_MHz": 1.34, "highest_NQR_line_MHz": 0.368}}}, "structure": {"cell": {"a": 5.509, "c": 7.215}, "sites": [["Ag", "2d", "1/3", "2/3", 0.3174], ["Ba", "1a", 0, 0, 0], ["Mg", "1b", 0, 0, 0.5], ["V", "2d", "1/3", "2/3", 0.7489], ["O", "2d", "1/3", "2/3", 0.9815], ["O", "6g", 0.0897, 0.3332, 0.6757]], "relaxed_in": "r²SCAN", "starting_structure": "a calculated one from the Materials Cloud three-dimensional crystals database, as copied in the data set Massive Atomic Diversity"}, "ground_state": {"method": "r²SCAN", "program": "dft", "energy_above_hull_meV_per_atom": 0, "magnetic_order": "none"}, "notes_on_the_results": {"notes": ["By Löwdin's projections, V's d orbitals hold 3.32 electrons, and dxy + dx²−y² − (dxz + dyz)/2 − dz² is −0.07, with z along the axis of Vzz. These counts move charge from anions to cations, so they compare only between sites with like neighbours, and to about 0.03 electron. A positive imbalance makes Vzz more positive, but uneven p orbitals, which aren't counted, often outweigh it."]}, "run_times": {"this_property": ["r²SCAN single point with electric field gradients (14 atoms, 192 k-points): 17 s on 4 vCPUs (AMD EPYC).", "r²SCAN single point (14 atoms, 192 k-points): 18 s on 4 vCPUs (AMD EPYC).", "Together these used 2.3 vCPU-minutes."]}}